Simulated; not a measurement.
{"material": "Au₅Zn₈ with Ni on 2 of 10 Au sites and Sb on 3 of 16 Zn sites", "family": "alloyed compounds of solder joints and wire bonds", "design": {"compound": "Au5Zn8", "pad_additive": "Ni", "pad_percent": 20, "solder_additive": "Sb", "solder_percent": 20}, "formula": "Au8Ni2Zn13Sb3", "started_from": "a measured structure of the plain compound (Wyckoff, The Structure of Crystals, second edition, 1931; Crystallography Open Database 5910022)", "space_group_of_that_start": "I-43m", "method": "r²SCAN, at 0 K, with the cell and atoms relaxed and without spin–orbit coupling", "check_against_measurements": {"summary": "For plain compounds the change of volume passed its check against diffraction, where differences between two missed by 1.6 percentage points (root mean square, 106 crystals), or 2.1 for those of Fe and Co (19). So did an additive's effect on it in alloys without Fe or Co, missing by 0.8 in 10 series. The heat was compared with calorimetry on 52 crystals, and on 11 additions, whose effects it missed by 3.7 kJ for each mole of atoms, against a bar of 2.5, and the energy above rivals is unchecked.", "properties": {"change of volume": {"bar": "missed, with an error in an additive's effect of 1.01 percentage points in alloys with Fe or Co, the only ones that missed, against a bar of 1 and 1.7 for predicting no change", "least_change_taken_as_resolved": "2.2 percentage points"}, "heat of reaction": {"bar": "missed, with an error in a change of 11 kJ for each mole of atoms, against a bar of 8 and 27 for predicting no change", "least_change_taken_as_resolved": "11.1 kJ/mol of atoms"}}}, "warnings": "The compound is in the lowest of the ordered structures that were tried, which isn't always the one that is known, and it may form only when hot or under pressure. Most measured compounds of Cu, Ni, Fe and Co give out more heat than is calculated, so a positive heat needn't mean that one doesn't form. The rivals are the elements and a list of binary compounds, calculated in the same way, with no solid solutions or ternary compounds. Phonons aren't tested.", "volume_change_on_forming_from_the_solid_elements_percent": -2.29, "heat_of_formation_kJ_per_mole_of_atoms": -9.81, "energy_above_its_rivals_kJ_per_mole_of_atoms": 9.92, "rivals_lowest_mixture_by_shares_of_the_atoms": {"AuZn": 0.423, "AuZn3": 0.385, "NiSb": 0.077, "NiSb2": 0.115}, "largest_move_of_an_atom_on_relaxing_angstrom": 0.93, "largest_strain_of_the_cells_shape_percent": 7.9, "passes_the_test_of_stability": false, "test_of_stability": "On relaxing, no atom moves by over 0.6 Å and the cell's shape strains by at most 12%. The crystal also lies at most 5 kJ for each mole of atoms above its rivals, or, if the compound without additives already lies above its own rivals, at most 5 kJ more than that.", "volume_cubic_angstrom_per_atom": 16.675, "density_g_per_cm3": 11.139, "structure_before_relaxing": {"cell_angstrom": [[8.2675, 0.0, 0.0], [-2.7558, 7.7946, 0.0], [-2.7558, -3.8973, 6.7504]], "symbols": ["Au", "Au", "Ni", "Ni", "Au", "Au", "Au", "Au", "Au", "Au", "Zn", "Zn", "Sb", "Zn", "Zn", "Zn", "Sb", "Zn", "Zn", "Zn", "Zn", "Sb", "Zn", "Zn", "Zn", "Zn"], "fractional_positions": [[0.344, 0.344, 0.344], [0.656, 0.0, 0.0], [-0.0, -0.0, 0.656], [-0.0, 0.656, 0.0], [-0.0, 0.3558, 0.3558], [0.6442, -0.0, 0.6442], [-0.0, 0.6442, 0.6442], [0.3558, -0.0, 0.3558], [0.6442, 0.6442, 0.0], [0.3558, 0.3558, 0.0], [0.7822, 0.7822, 0.7822], [0.2178, 0.0, 0.0], [-0.0, -0.0, 0.2178], [0.0, 0.2178, 0.0], [0.6506, 0.6506, 0.3744], [0.3494, 0.7238, 0.0], [0.2762, 0.2762, 0.6256], [0.7238, 0.3494, 0.0], [0.3744, 0.6506, 0.6506], [-0.0, 0.3494, 0.7238], [0.6256, 0.2762, 0.2762], [-0.0, 0.7238, 0.3494], [0.6506, 0.3744, 0.6506], [0.7238, 0.0, 0.3494], [0.2762, 0.6256, 0.2762], [0.3494, 0.0, 0.7238]]}, "structure_after_relaxing": {"cell_angstrom": [[7.9651, 0.114, -0.4632], [-2.563, 7.8213, -0.0972], [-3.0601, -4.1818, 7.2346]], "symbols": ["Au", "Au", "Ni", "Ni", "Au", "Au", "Au", "Au", "Au", "Au", "Zn", "Zn", "Sb", "Zn", "Zn", "Zn", "Sb", "Zn", "Zn", "Zn", "Zn", "Sb", "Zn", "Zn", "Zn", "Zn"], "fractional_positions": [[0.41484, 0.45522, 0.40001], [0.60072, -0.0104, 0.02561], [-0.00795, 0.01748, 0.69263], [-0.00895, 0.64435, -0.05127], [-0.01761, 0.37321, 0.29391], [0.63967, 0.01002, 0.68788], [-0.00356, 0.54711, 0.63853], [0.41531, -0.03787, 0.30836], [0.62912, 0.61918, -0.07898], [0.38122, 0.36173, 0.03742], [0.78593, 0.74499, 0.72386], [0.20747, -0.05473, -0.05238], [0.03053, -0.04635, 0.19589], [0.01377, 0.16092, 0.01423], [0.62184, 0.75209, 0.37663], [0.34452, 0.67425, -0.00849], [0.23019, 0.28007, 0.64626], [0.76687, 0.37543, -0.02165], [0.36861, 0.68764, 0.65054], [-0.01208, 0.3325, 0.81145], [0.6129, 0.29244, 0.28252], [-0.01532, 0.74493, 0.43364], [0.63559, 0.34206, 0.62252], [0.80123, 0.10056, 0.40528], [0.19685, 0.58123, 0.19765], [0.36833, 0.05205, 0.76805]]}, "additives_sites": "One ordered arrangement, the lowest that the learned potential PET-MAD found on relaxing candidates. It also gave the starting volume.", "run_times": ["search of arrangements with the learned potential PET-MAD (26 atoms): 183 s on 16 vCPUs (AMD EPYC).", "r²SCAN relaxation of the cell, 2 runs (26 atoms): 4,875 to 4,917 s each on 16 vCPUs (AMD EPYC, Intel Xeon).", "r²SCAN bands in the DFT code (26 atoms): 162 s on 16 vCPUs (AMD EPYC)."]}